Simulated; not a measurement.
{"molecule": "CH2SH", "what": "The cross section and rate for the ionisation of sulfanylmethyl radical by electrons, with its polarisability, in the gas", "formula": "CH3S", "smiles": "[CH2]S", "about": "Each species is calculated as one molecule in vacuum, in its lowest form found. Molecules are chosen to fill series, and some have never been made.", "series": ["The ions of the methyl radicals CH2X, in the gas"], "method": {"structure": "The lowest form found of the neutral, a doublet, from starts that the learned potential OrbMol-v2 proposed. It was relaxed in ωB97X-D3(BJ), in PySCF.", "cross_section": "The binary-encounter-Bethe (BEB) model of Kim and Rudd (Phys. Rev. A 50, 3954), a formula with no fitted constant, on the binding and kinetic energies of Hartree–Fock orbitals from PySCF 2.15.1. Those are in def2-TZVP. The level with the largest share (93%) of the orbital that ωB97X-D3(BJ)'s ion lacks is moved to ωB97M-V's vertical ionisation energy, as is any that lies above that, and the others keep Hartree–Fock's energies, which are often too deep. The rates depend strongly on those levels, so they're rougher than the peak. It's the total over all the ions that a collision gives, but leaves out excitation followed by autoionisation. Orbitals of like energies are listed together. Atoms beyond Ne have that basis uncontracted, and SBKJC core potentials, after Huo and Kim (Chem. Phys. Lett. 319, 576). Ionisation from those cores is left out.", "on_G₀W₀'s_levels": "The same sum, on ωB97X-D3(BJ)'s orbitals in that basis, with their binding energies from PySCF's G₀W₀ (density-fitted, by analytic continuation), and with no level moved. Each estimates a band of the photoelectron spectrum, without spin–orbit coupling, though beyond about 20 eV a real band often breaks up into satellites. Levels that DFT puts deeper than 40 eV only keep DFT's energies, and are marked so. A level's make-up is Löwdin's, in the free atoms' orbitals. Each spin has levels of its own, which only roughly stand for the ion's multiplets.", "dipole_and_polarisability": "ωB97M-V without its VV10 term, in PySCF, with all electrons in x2c-TZVPPall and diffuse functions. The polarisability is the electronic part alone, from the dipole in small static fields."}, "checks_against_measurements": ["On 13 measured peak cross sections of main-group molecules (etchants, CO2 and halides of Si, Ga, Ge and Sn), BEB on Hartree–Fock's levels is off by a mean of 1.54 Å² (20.6%), and it misses the limits that were set beforehand (20% in values, 50% in their differences, and 85% of those with the right sign). Its mean signed error is -9.8%, and its largest is 3.71 Å². Its differences between related molecules are 38% off, and 10 of the 11 that are clearly not zero have the right sign. On those 13, BEB on G₀W₀'s levels is off by 22.7%, and misses the limits too. On 7 more (alcohols, oxides of nitrogen and C2H2), which are too few to judge, the two are off by 12.5% and 20.6%, or 16.1% and 19.5% with a rough value for SiMe4.", "The rates, and the cross sections away from the peak, aren't checked.", "On 240 measured photoelectron bands up to 20 eV, of 50 small closed-shell molecules with no metal (matched in order), G₀W₀ is off by a mean of 0.24 eV (1.6%) and at most 1.0 eV, which passes the limit of 3% that was set beforehand. On 58 measured first bands of closed shells, many with heavy atoms, G₀W₀ is off by a mean of 0.15 eV (1.3%) and at most 0.5 eV, which passes the limit of 3% that was set beforehand. Radicals' aren't checked.", "On 16 measured polarisabilities (of hydrides, halides, three metallocenes and OsO4), ωB97M-V is off by a mean of 0.31 Å³ (3.6%), which passes the limit of 6% that was set beforehand, as do its trends. It had no case like this one, so this counts as unchecked."], "vertical_ionisation_energy_eV": {"ωB97M-V": 7.6, "PBE0-D3(BJ)": 7.77, "r²SCAN-D4": 7.8, "B2GP-PLYP-D3(BJ)": 7.59, "CCSD(T)": 7.56}, "Hartree–Fock_orbitals_[binding_eV,kinetic_eV,electrons]": [[8.4, 27.7, 1, "moved to the ionisation energy"], [10.6, 17.8, 1], [12.9, 22.4, 2], [13.3, 23.0, 1], [15.0, 26.2, 1], [15.3, 27.0, 1], [17.2, 23.4, 2], [21.9, 27.9, 1], [23.4, 26.5, 1], [28.0, 18.5, 1], [29.0, 23.0, 1], [306.0, 435.9, 2]], "BEB_cross_section_Å²": {"8 eV": 0.0543, "10 eV": 0.34, "12 eV": 0.705, "15 eV": 1.47, "20 eV": 2.99, "30 eV": 5.05, "50 eV": 6.59, "70 eV": 6.78, "100 eV": 6.42, "200 eV": 4.89, "500 eV": 2.77, "1000 eV": 1.66}, "its_peak": {"eV": 66, "Å²": 6.78}, "BEB_rate_coefficient_for_Maxwellian_electrons_m³_per_s": {"kT = 2 eV": {"value": 4.1e-16, "with_the_methods'_highest_and_lowest_ionisation_energies": [3.7e-16, 4.2e-16]}, "kT = 3 eV": {"value": 2.3e-15, "with_the_methods'_highest_and_lowest_ionisation_energies": [2.2e-15, 2.4e-15]}, "kT = 5 eV": {"value": 1.2e-14, "with_the_methods'_highest_and_lowest_ionisation_energies": [1.2e-14, 1.2e-14]}, "kT = 10 eV": {"value": 5.3e-14, "with_the_methods'_highest_and_lowest_ionisation_energies": [5.2e-14, 5.4e-14]}}, "on_G₀W₀'s_levels": {"G₀W₀_levels_[binding_eV,kinetic_eV,electrons,make-up]": [[7.7, 29.5, 1, "57% C 2p, 41% S 3p"], [10.7, 18.7, 1, "78% S 3p, 21% C 2p"], [12.0, 21.6, 1, "58% S 3p, 39% C 2p"], [12.6, 22.8, 1, "59% S 3p"], [12.8, 22.9, 1, "57% S 3p"], [14.5, 27.1, 2, "42% C 2p, 30% H 1s"], [16.2, 23.0, 2, "43% C 2p, 29% H 1s"], [20.1, 29.1, 1, "35% H 1s, 31% C 2s"], [20.9, 29.0, 1, "32% H 1s, 30% C 2s"], [24.8, 19.7, 2, "48% S 3s, 23% C 2s"], [280.0, 435.5, 2, "100% C 1s", "DFT's"]], "BEB_cross_section_Å²": {"8 eV": 0.0344, "10 eV": 0.299, "12 eV": 0.633, "15 eV": 1.52, "20 eV": 3.16, "30 eV": 5.42, "50 eV": 7.03, "70 eV": 7.2, "100 eV": 6.8, "200 eV": 5.16, "500 eV": 2.92, "1000 eV": 1.74}, "its_peak": {"eV": 65, "Å²": 7.22}, "BEB_rate_coefficient_for_Maxwellian_electrons_m³_per_s": {"kT = 2 eV": 3.8e-16, "kT = 3 eV": 2.3e-15, "kT = 5 eV": 1.2e-14, "kT = 10 eV": 5.7e-14}, "agreement": "Its first level, at 7.72 eV, is 2% above ωB97M-V's vertical ionisation energy. Its peak is 6% above that on Hartree–Fock's levels, and its rate at kT = 3 eV is 1% below theirs."}, "in_ωB97M-V": {"dipole_moment_D": 0.82, "mean_polarisability_Å³": 5.49}, "atoms_in_ωB97X-D3(BJ)_Å": "C 0.000 0.000 0.000; S 1.549 -0.712 -0.132; H -0.132 1.071 0.012; H -0.850 -0.665 -0.035; H 2.280 0.404 -0.034", "run_times": ["ωB97X-D3(BJ) relaxations of a neutral species, with its vibrations, and its single points in four functionals and with spin–orbit coupling, and its ions at that structure, its Hartree–Fock orbitals and its dipole in small fields, in PySCF (5 atoms): 86 s on 4 vCPUs (AMD EPYC).", "ωB97X-D3(BJ) single points of a neutral and its cation, with the neutral's Hartree–Fock orbitals and G0W0 levels, in PySCF (5 atoms): 14 s on 4 vCPUs (AMD EPYC)."]}